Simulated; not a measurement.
{"fragment": "I", "formula": "I", "covered_by": "CO*, 6 in the cell, or 6.2 a nm²", "face": "CsCl-type RuSi(110)", "about": "Part of a network of reactions for the thermal atomic layer deposition of RuSi on itself. The slab was cut from the crystal at rev-vdW-DF2's lattice (a = 2.931 Å), and is 6.3 Å thick, with its lowest 50% of atoms held and Ru and Si outermost. In rev-vdW-DF2 it had the lowest surface energy of 8 endings of 5 low-index faces that aren't polar, each in its smallest cell, at chemical potentials midway between those of the film's equilibria with its two neighbouring solids. In rev-vdW-DF2's tests of this slab with Cl, CO and an adatom, a finer k-mesh than the energies' moved an energy of adsorption by up to 0.03 eV (1.5%), a wider cell (where the site was the same) by 0.02 eV (1.1%), and more held layers by 0.04 eV (2.2%), where the percentages are of those energies' mean size. The film is taken to be this form of the crystal, though it may grow in another, or be amorphous.", "method": "Plane-wave PAW DFT in our DFT code. rev-vdW-DF2 made the structures and vibrations, from starts that learned potentials proposed, and r²SCAN+rVV10, optB88-vdW and RPBE are single points on those structures. optB88-vdW is close kin to rev-vdW-DF2, so their agreement shows little. RPBE has no dispersion, so it binds large fragments too weakly, to the slab and to each other. A star marks what is adsorbed. Energies are electronic, with no zero-point energy unless they say so. PET-MAD ran with D3 dispersion. The slab is Ru32Si32, with its lowest 32 atoms held, in a cell of 0.97 nm² by 22.5 Å, with a dipole correction. Its k-mesh is 2×2 shifted for structures and 3×3 for energies, which are extrapolated from a Gaussian smearing of 0.2 eV. Each energy had a search for lower electronic states. rev-vdW-DF2's also tested for a magnet, and the other methods have spin only where it found one. In a bond or a structure the slab's atoms are marked (s) and the layer's (l), and z is from the slab's highest atom under the layer alone. Atoms count as bonded within 1.22 times the sum of their covalent radii plus 0.1 Å, and hollows of different stacking aren't told apart. Wavenumbers are with the slab held still, so by the reduced mass the stretch of a bond to one of its atoms is too low, by up to about half where that atom is much the lighter. The layer is held still too, so the stretch of a heavy atom's bond to one of its light atoms can be several times too low. The layer's copies are spectators, and whatever the equation names is added to them. Every structure has that same count, which stay whole on the slab but are arranged anew, and its energy is taken against the layer alone, as its own search arranged it, which needn't be the lowest way. What is added can squeeze the spectators into the rest of a small cell, which can cost more than on a wide face at this coverage. Only a metal atom that is added, bare or in a complex, may bond to spectators, and not if one of its ligands is their like. Any other bond to one counts as another species, and so as another step. Whether such a layer would form, or last at a process's temperature, isn't tested here.", "the_layer_alone_in_rev-vdW-DF2": {"copies_by_their_bonds": {"C to 1 Ru": 6}}, "known_errors": ["Against 9 binding energies of H, O and small molecules on Ru, Rh and Ir, derived from measurements, the mean absolute error was 0.33 eV (29% of the mean size) in rev-vdW-DF2, 0.49 (43%) in r²SCAN+rVV10, 0.33 (29%) in optB88-vdW and 0.29 (25%) in RPBE. In rev-vdW-DF2, all of them were too strong. RPBE's error is mostly that of NH₃ and two alkanes, which it binds too weakly or not at all. In rev-vdW-DF2, 7 differences between them of over 0.2 eV (0.61 on average) were 25% off, and 100% had the right sign. So rev-vdW-DF2 missed our pass mark (0.2 eV and 25%, with differences under 50% off and 85% right in sign). Trends between faces are barely tested. No measured case had a halogen, a precursor or a large ligand, or was on Mo or a compound.", "That check is of clean faces. Among spectators only two values were checked, water's binding among O on Ru and CO's barrier to burning among O on Rh (with 0.44 of a layer, against the measured 0.5), and the mean absolute error was 0.18 eV (20% of the mean size) in rev-vdW-DF2, 0.33 (37%) in r²SCAN+rVV10, 0.18 (21%) in optB88-vdW and 0.27 (30%) in RPBE. These are too few for a pass.", "A lower arrangement may exist. A fragment that is no step's reactant has seldom had such a start.", "Of 161 random states and tops on covered faces, a search twice as long from another seed found one lower by over 0.1 eV for 29 (18%), by 1.12 eV at most, and only a higher one for 25. It found one for 1 of the 2 that had none.", "In 14 random cases with no spin in the narrower cells, VASP's r²SCAN+rVV10 gave the saddles' heights over their two ends within 0.008 eV of this program's on average (1.0% of their mean size), and 0.04 eV at worst."], "search": "The learned potential PET-MAD relaxed 64 starts, and then 32 changes to the lowest. Another learned potential relaxed the lowest again. DFT relaxed 5 of the proposed structures.", "reaction": "I(g) → I*", "its_energy_eV": {"covered": {"rev-vdW-DF2": -2.61, "r²SCAN+rVV10": -2.76, "optB88-vdW": -2.56, "RPBE": -1.74, "range": "1.02 eV, 42% of their mean size (0.20 eV without RPBE)", "signs": "agree"}, "clean": {"rev-vdW-DF2": -2.73, "r²SCAN+rVV10": -2.78, "optB88-vdW": -2.67, "RPBE": -2.12}}, "rise_from_the_clean_face_eV": {"rev-vdW-DF2": 0.12, "r²SCAN+rVV10": 0.03, "optB88-vdW": 0.11, "RPBE": 0.37, "range": "0.34 eV, 216% of their mean size (0.09 eV without RPBE)", "signs": "too near zero to tell"}, "in_rev-vdW-DF2": {"bonded": "I to 2 Ru and 1 Si", "bonded_on_the_clean_face": "I to 2 Ru", "bonds_to_the_slab_Å": {"I1–Ru(s)": [2.87, 2.91], "I1–Si(s)": [3.0]}, "bader_charge_e": -0.21, "work_function_eV": {"the_layer_alone": 5.67, "with_it": 5.54}, "wavenumbers_cm-1": "27 50 110", "to_the_nearest_spectators_Å": ["I1–C(l) 4.05", "I1–C(l) 4.24", "I1–C(l) 4.31"], "structure_Å": "I1 0.00 0.00 2.28; Si(s) -1.47 1.00 -0.13; Ru(s) 1.12 0.88 -0.21; Ru(s) -0.64 -1.34 -0.22; C(l) -3.92 0.93 1.88; C(l) 2.73 3.21 1.90; C(l) -2.25 -3.66 1.90"}, "run_times": ["a search for a fragment's layers with the learned potential PET-MAD (92 atoms): 1,372 s on 16 vCPUs (AMD EPYC).", "anneals by molecular dynamics, and relaxations with a learned potential, and not DFT (76 atoms): 104 s on one shared H100.", "relaxations with a learned potential, and not DFT, 2 runs (76 to 77 atoms): 1 to 2 s each on one shared H100.", "rev-vdW-DF2 relaxation of a slab in our DFT code, 10 runs (76 to 77 atoms): 56 to 187 s each on 16 vCPUs (AMD EPYC, Intel Xeon).", "rev-vdW-DF2 single point on a slab in our DFT code, with a search for lower electronic states, 3 runs (76 to 77 atoms): 23 to 244 s each on 16 vCPUs (AMD EPYC).", "a search for a fragment's poses with the learned potential PET-MAD (65 atoms): 45 s on 16 vCPUs (AMD EPYC).", "a search for a fragment's poses among spectators with the learned potential PET-MAD (77 atoms): 115 s on 16 vCPUs (Intel Xeon).", "r²SCAN+rVV10 single point on a slab in our DFT code, with a search for lower electronic states, 2 runs (76 to 77 atoms): 113 to 239 s each on 16 vCPUs (AMD EPYC, Intel Xeon).", "optB88-vdW single point on a slab in our DFT code, with a search for lower electronic states, 2 runs (76 to 77 atoms): 39 to 42 s each on 16 vCPUs (AMD EPYC).", "RPBE single point on a slab in our DFT code, with a search for lower electronic states, 2 runs (76 to 77 atoms): 30 to 38 s each on 16 vCPUs (AMD EPYC, Intel Xeon).", "rev-vdW-DF2 force constants of an adsorbate by finite differences in our DFT code (77 atoms): 67 s on 16 vCPUs (AMD EPYC)."]}